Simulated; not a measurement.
{"formula": "Cs2Pb2SeS2", "space_group": "C2/m", "property": "band gap", "method": {"name": "HSE06, without phonons or spin–orbit coupling, but for the values that name the coupling", "program": "dft", "known_error": "In our tests on 56 compounds of Tl, Pb or Bi, HSE06 without spin–orbit coupling missed the measured gap by 0.5 eV on average, and was usually too wide."}, "notes": ["HSE06's band edges were sought on its k-mesh, at points where the ground state's bands lie at or near their edges, and where its own levels pointed to a narrower gap. So a place that symmetry doesn't fix is usually taken from those bands, and is only rough.", "The change that spin–orbit coupling makes to the gap is from HSE06 made self-consistent with it.", "In our tests on 16 gaps under 4 eV, HSE06 with the coupling was 0.2 eV narrower than measured on average, and it can be 1 eV narrower in an ionic crystal.", "Coordinates of k are in the reciprocal axes of the conventional cell."], "values": {"band_gap_eV": 1.43, "gap_type": "indirect", "valence_top_at": "near k = (0, 0.1, 0)", "conduction_bottom_at": "Γ", "least_direct_gap_eV": 1.48, "least_direct_gap_at": "Γ", "band_gap_with_spin_orbit_eV": 1.22, "least_direct_gap_with_spin_orbit_eV": 1.27}, "structure": {"cell": {"a": 13.824, "b": 4.107, "c": 10.084, "beta": 121.57}, "sites": [["Cs", "4i", 0.443, 0, 0.6654], ["Pb", "4i", 0.231, 0, 0.1272], ["Se", "2a", 0, 0, 0], ["S", "4i", 0.1912, 0, 0.6684]], "relaxed_in": "r²SCAN+rVV10", "starting_structure": "a calculated one from the Alexandria database"}, "ground_state": {"method": "r²SCAN+rVV10", "program": "dft", "energy_above_hull_meV_per_atom": 25, "band_gap_eV": 1.21, "band_gap_with_spin_orbit_eV": 0.98, "magnetic_order": "none"}, "notes_on_the_results": {"notes": ["At their nearest, the two edges' k-points lie 0.15 Å⁻¹ apart."]}, "run_times": {"this_property": ["HSE06 single point with band energies, 2 runs (7 atoms): 12 s (24 k-points, bands at 1 k-point) and 22 s (81 k-points, bands at 6 k-points) on 16 vCPUs (Intel Xeon).", "HSE06 single point with band energies (7 atoms, 81 k-points, bands at 2 k-points): 66 s on 16 vCPUs (Intel Xeon).", "HSE06+SOC single point with band energies (7 atoms, 24 k-points, bands at 1 k-point): 57 s on 16 vCPUs (Intel Xeon).", "Together these used 42 vCPU-minutes."]}}